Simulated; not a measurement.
{"formula": "BeI2", "space_group": "I4_1/acd", "property": "relaxed structure and ground state", "method": {"name": "BLYP", "program": "dft", "in_general": "The crystal is relaxed with density functional theory in a plane-wave PAW code, using BLYP, a GGA functional, with spin. DFT starts from a learned potential's guess (PET-MAD or PET-OMat) where that lies near the starting structure, and from the starting structure too where the guess goes far. A few collinear magnetic orders are tried wherever a moment survives, and the relaxation keeps the starting symmetry unless such an order lowers it. All this is at 0 K, for perfectly ordered crystals, without zero-point energy, spin–orbit coupling, a Hubbard U or long-range dispersion forces.", "caveats": ["Spin–orbit coupling, which is left out, may narrow this gap. In our tests on 207 iodides, pooled over methods from PBE and r²SCAN to hybrids and G₀W₀, it took 0.2 eV off the gap in the median, and up to 0.5."]}, "structure": {"origin_choice": 2, "cell": {"a": 14.06, "c": 21.755}, "sites": [["Be", "32g", 0.0604, 0.1255, 0.3117], ["I", "16d", 0, 0.25, 0.0072], ["I", "16e", 0.1414, 0, 0.25], ["I", "32g", 0.0648, 0.0563, 0.8748]], "relaxed_in": "BLYP", "starting_structure": "a measured one from the Crystallography Open Database", "before_relaxation": {"space_group": "I4_1/acd", "origin_choice": 2, "cell": {"a": 12.19, "c": 21.325}, "sites": [["Be", "32g", 0.094, 0.127, 0.3118], ["I", "16d", 0, 0.25, 0.0073], ["I", "16e", 0.2057, 0, 0.25], ["I", "32g", 0.0277, 0.0202, 0.8757]]}}, "values": {"volume_Å3_per_atom": 44.8, "density_g_per_cm3": 3.25, "formation_energy_eV_per_atom": -0.649, "band_gap_eV": 4.1, "least_direct_gap_eV": 4.1, "magnetic_order": "none"}, "measured": ["Measured at an unlisted temperature: a = 12.190 Å and c = 21.325 Å (Zhurnal Neorganicheskoi Khimii 45, 1619, 2000; COD 1526855). The relaxed volume is 35.7% larger. In the measured cell, the relaxed fractional coordinates put the farthest atom 0.78 Å from its measured place. One Be atom's 4 nearest I in the measured crystal lie at a mean of 2.42 Å, and in the relaxed one the same atoms lie at a mean of 2.46 Å. Either the calculation or the measurement may be at fault, since published coordinates are often much less sure than the cell."], "notes_on_the_results": {"notes": ["Relaxed BeI₂: space group I4_1/acd, 48 atoms in the primitive cell, 44.80 Å³ per atom, 3.25 g/cm³", "Neighbours: Be has 4 I at 2.44 to 2.49 Å [BeI₄ tetrahedron, angles 101 to 112°]. I1 has 2 Be at 2.46 Å (105° apart). I2 has 2 Be at 2.49 Å (126° apart). I3 has 2 Be at 2.44 and 2.47 Å (105° apart). The shortest Be–Be distance is 3.89 Å.", "DFT ends in this structure from a learned potential's guess, which lay near the starting structure.", "Formation energy: −0.649 eV per atom, from hcp Be (space group P6_3/mmc) and solid I₂ (space group Cmce).", "Magnetism: no moments survive from a start with parallel spins.", "Band gap (BLYP): 4.10 eV, direct, at Γ. Spin–orbit coupling, which is left out, may narrow this gap. In our tests on 207 iodides, pooled over methods from PBE and r²SCAN to hybrids and G₀W₀, it took 0.2 eV off the gap in the median, and up to 0.5."]}, "run_times": {"this_calculation": ["The learned potential PET-MAD, first guess at the structure, which DFT may not use (48 atoms): 15 s on 4 vCPUs (AMD EPYC).", "BLYP single point (48 atoms, 2×2×2 k-mesh, spin-polarised): 1.8 min on 4 vCPUs (Intel Xeon).", "BLYP relaxation, 3 runs (48 atoms): from 13 s (2×2×2 k-mesh, 2 steps) to 33 s (2×2×2 k-mesh, 8 steps) on 16 vCPUs (AMD EPYC), summing to 64 s.", "BLYP single point with band energies, 2 runs (48 atoms, 2×2×2 k-mesh): 13 s (bands at 3 k-points) and 37 s (bands at 25 k-points) on 16 vCPUs (AMD EPYC).", "Together these used 39 vCPU-minutes."]}}